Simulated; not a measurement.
{"formula": "NbPd9Zn2", "space_group": "P4/mmm", "property": "plasma frequency and Fermi velocity", "method": {"name": "r²SCAN", "program": "The DFT code and BoltzTraP2 26.3.1", "known_error": "In our tests on 28 metals, its plasma frequencies missed the measured ones by 13% in the median and were mostly too high, most of all in the magnets Fe and FeSn, at 1.7 and 2.6 times the measured."}, "notes": ["BoltzTraP2 interpolated the bands from 760 irreducible k-points. The sums over the Fermi surface are at 300 K, without spin–orbit coupling. The plasma frequency is Drude's, unscreened. All electrons are taken to have one mean free path λ, which isn't calculated. Correlations that make electrons heavier are left out."], "structure": {"cell": {"a": 3.912, "c": 11.61}, "sites": [["Nb", "1a", 0, 0, 0], ["Pd", "1c", 0.5, 0.5, 0], ["Pd", "2e", 0, 0.5, 0.5], ["Pd", "2h", 0.5, 0.5, 0.3318], ["Pd", "4i", 0, 0.5, 0.1657], ["Zn", "2g", 0, 0, 0.3407]], "relaxed_in": "r²SCAN", "starting_structure": "a calculated one from the Alexandria database"}, "values": {"plasma_frequency_eV": 3.72, "rms_fermi_velocity_1e5_m_per_s": 3.44, "resistivity_times_mean_free_path_1e-16_ohm_m2": 14.3, "lowest_plasma_frequency_eV": 2.54, "highest_plasma_frequency_eV": 4.19, "resistivity_times_mean_free_path_along_best_axis_1e-16_ohm_m2": 12.2, "resistivity_times_mean_free_path_along_worst_axis_1e-16_ohm_m2": 22.0}, "ground_state": {"method": "r²SCAN", "program": "dft", "energy_above_hull_meV_per_atom": 36, "magnetic_order": "none"}, "notes_on_the_results": {"notes": ["The plasma frequency is 4.19 eV in the ab plane and 2.54 along c, with a root mean square of 3.72. On their own k-mesh, these sums have 0.66 states per eV and atom at the Fermi level.", "The resistivity times λ is 12.2 × 10⁻¹⁶ Ω m² in the ab plane and 22.0 along c, with a harmonic mean of 14.3."]}, "run_times": {"this_property": ["r²SCAN single point with band energies (12 atoms, 256 k-points, bands at 56 k-points): 39 s on 4 vCPUs (Intel Xeon).", "r²SCAN single point with band energies, 6 runs (12 atoms, 256 k-points): from 15 s to 57 s (both of those: bands at 320 k-points) on 16 vCPUs, summing to 3.3 min.", "BoltzTraP2, band interpolation and Boltzmann transport, 4 runs (12 atoms, 9 bands): from 5 s (56 irreducible k-points) to 8 s (760 irreducible k-points) on 4 vCPUs (AMD EPYC), summing to 26 s.", "Together these used 57 vCPU-minutes."]}}